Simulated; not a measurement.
{"formula": "Sr3ErRhO6", "space_group": "R-3c", "property": "lattice thermal conductivity", "of": {"temperature_K": 600}, "method": {"name": "the phonons' Boltzmann equation with three-phonon, four-phonon and isotope scattering, and wave-like tunnelling between branches, on forces from r²SCAN", "program": "Our DFT code, phono3py 4.13 and FourPhonon 1.3, with our own scripts for the force constants", "known_error": "In our test of r²SCAN near 300 K on 44 crystals that are bonded in three dimensions, it lay typically 13% above single crystals' measured values and 50% above polycrystals', and one in ten was off by a factor of 2."}, "notes": ["The crystal is taken as perfectly ordered, and any mixing of its elements on one kind of site, as in a solid solution, would usually lower the conductivity, and greatly if their masses differ widely.", "The conductivity is a mean over directions, for the perfect lattice as it is at 0 K, whether or not that survives to this temperature.", "The force constants were fitted to the forces in 64 randomly displaced supercells, with Born charges found by perturbation theory in our DFT code with r²SCAN.", "The strongest bonds set the cubic forces' share, which says little of a loosely held atom.", "The carriers' medians are weighted by the heat that each mode carries, and that of the free path needn't be the product of the other two. These medians follow whichever modes still carry the heat, so more scattering can raise them.", "Branches are counted from the lowest at each wavevector.", "The phonons' mesh has 375 wavevectors, and a listed mode's share of the heat is that of all its equivalent wavevectors together. The modes nearest Γ also stand for the longer waves that the mesh misses, so their shares, and those of the lowest frequencies, depend on the mesh.", "Tunnelling between branches is in the conductivity, and is left out of the shares of the heat and of the medians.", "The 4f levels of Er, which scatter phonons and hold heat in a real crystal, are left out.", "Wavevectors q are in the reciprocal axes of the conventional cell.", "Our tests of these vibrations against measurement had no crystal with a partly filled 4f shell in the core.", "The remaining notes are on the crystal's structure and ground state.", "Er is calculated as trivalent, with its 4f electrons held in the core, so their moment and levels are left out. Its PAW file is pslibrary's, regenerated with an added f projector that was set by agreement with VASP.", "The gap in r²SCAN is usually too narrow, but the 4f levels that are left out, above all Pr's and Tb's, can really lie inside a wide gap, and make the real one narrower still."], "structure": {"cell": {"a": 9.762, "c": 11.264}, "sites": [["Sr", "18e", 0.3694, 0, 0.25], ["Er", "6a", 0, 0, 0.25], ["Rh", "6b", 0, 0, 0], ["O", "36f", 0.022, 0.1778, 0.3863]], "relaxed_in": "r²SCAN", "starting_structure": "a calculated one from the Materials Project"}, "values": {"conductivity_W_per_m_K": 2.9, "conductivity_by_axis_W_per_m_K": {"a": 2.3, "b": 2.3, "c": 4.0}, "isotopically_pure_conductivity_W_per_m_K": 2.9, "conductivity_in_100_nm_grains_W_per_m_K": 2.4, "conductivity_by_axis_within_one_100_nm_grain_W_per_m_K": {"a": 1.9, "b": 1.9, "c": 3.3}, "frequency_below_which_heat_is_carried_in_100_nm_grains_cm-1": {"50%": 76, "90%": 202}, "percent_of_heat_by_the_lowest_three_branches_in_100_nm_grains": 64, "lattice_thermal_diffusivity_mm2_per_s": 1.0, "isochoric_heat_capacity_MJ_per_m3_K": 2.8, "heat_carriers": {"median_free_path_nm": 14, "median_speed_km_per_s": 2.9, "median_lifetime_ps": 4.0, "percent_of_heat_capacity_that_carries_half_the_heat": 0.82}, "frequency_below_which_heat_is_carried_cm-1": {"50%": 66, "90%": 177}, "percent_of_heat_by_frequency_cm-1": {"0 to 50": 36, "50 to 100": 40, "100 to 150": 11, "150 to 200": 5, "200 to 250": 3, "250 to 300": 1, "over 300": 4}, "percent_of_heat_by_branch": {"1": 20, "2": 24, "3": 27, "4": 6, "5": 3, "6": 1, "7 to 66": 20}, "modes_that_carry_the_most_heat": [{"branch": 3, "at": "q = (1/5, 0, 0)", "equivalent_wavevectors": 6, "frequency_cm-1": 42, "speed_km_per_s": 5.2, "lifetime_ps": 12, "percent_of_heat": 5.7}, {"branch": 3, "at": "q = (0, 0, 1/5)", "equivalent_wavevectors": 2, "frequency_cm-1": 37, "speed_km_per_s": 6.2, "lifetime_ps": 29, "percent_of_heat": 5.0}, {"branch": 1, "at": "q = (1/5, 0, 0)", "equivalent_wavevectors": 6, "frequency_cm-1": 23, "speed_km_per_s": 2.9, "lifetime_ps": 20, "percent_of_heat": 3.1}, {"branch": 2, "at": "q = (1/5, 0, 0)", "equivalent_wavevectors": 6, "frequency_cm-1": 25, "speed_km_per_s": 3.1, "lifetime_ps": 16, "percent_of_heat": 2.8}, {"branch": 2, "at": "q = (0, 1/5, 1/5)", "equivalent_wavevectors": 6, "frequency_cm-1": 33, "speed_km_per_s": 3.3, "lifetime_ps": 17, "percent_of_heat": 2.7}, {"branch": 3, "at": "q = (0, 1/5, 1/5)", "equivalent_wavevectors": 6, "frequency_cm-1": 53, "speed_km_per_s": 5.3, "lifetime_ps": 6.6, "percent_of_heat": 2.7}, {"branch": 3, "at": "q = (1/5, 0, 1/5)", "equivalent_wavevectors": 6, "frequency_cm-1": 56, "speed_km_per_s": 5.4, "lifetime_ps": 6.0, "percent_of_heat": 2.5}, {"branch": 2, "at": "q = (1/5, 0, 1/5)", "equivalent_wavevectors": 6, "frequency_cm-1": 32, "speed_km_per_s": 3.3, "lifetime_ps": 16, "percent_of_heat": 2.5}], "heat_capacity_weighted_anharmonic_linewidth_percent_of_frequency": 3.8, "cubic_forces_at_classical_thermal_displacements_percent_of_harmonic": 20, "four_phonon_percent_of_heat_carrying_phonons_scattering": 8, "tunnelling_percent_of_conductivity": 18}, "ground_state": {"method": "r²SCAN", "program": "our DFT code", "energy_above_hull_meV_per_atom": 0, "magnetic_order_without_4f_moments": "none"}, "notes_on_the_results": {"notes": ["The conductivity would be 8% higher without four-phonon scattering, and unchanged in the relaxation-time approximation.", "Our own correction for the longest sound waves, which phono3py's mesh samples poorly, gives 11% of the conductivity.", "The grains' walls are taken to scatter every phonon. The conductivity in grains includes 0.52 W/(m K) of tunnelling, which was calculated again with the walls' scattering added to the modes' widths. The values by axis within one grain include tunnelling.", "Tunnelling isn't calculated again for the mean values without four-phonon scattering and with one isotope of each element, but is held at 0.52 W/(m K).", "By the fitted force constants, the lowest optical mode at Γ is 96 cm⁻¹, moving the atoms mostly perpendicular to c, with 63% of its kinetic energy on Er and 29% on Sr; and the lowest mode of the waves that double the cell, at q = (1/2, 0, 1/2), is 66 cm⁻¹, moving the atoms mostly perpendicular to c, with 39% of its kinetic energy on Sr, 36% on Er, 14% on O and 11% on Rh. A mode can be low because its atoms are heavy, so these shares needn't show which atom is held most loosely.", "A separate calculation of its harmonic spectrum, by frozen waves, found no imaginary mode at its own wavevectors."]}, "run_times": {"this_property": ["Drawing of randomly displaced supercells: 2 s on 4 vCPUs (AMD EPYC).", "Our DFT code, r²SCAN single point, 56 runs: from 11 s (66 atoms, 2×2×2 k-mesh) to 39 s (110 atoms, 2×2×2 k-mesh) on 16 vCPUs, summing to 17 min.", "Our DFT code, r²SCAN single point, 12 runs (66 atoms, 4 k-points): 20 to 32 s each on 4 vCPUs (AMD EPYC), summing to 5.3 min.", "Our DFT code, r²SCAN DFPT permittivity and Born charges with their ground state (22 atoms, 54 k-points, 96-point k-mesh for the field's response in a reduced basis): 2.7 min on 16 vCPUs (AMD EPYC).", "phono3py and FourPhonon, phonon Boltzmann transport with three-phonon scattering and randomly sampled four-phonon processes, after a fit of force constants to given forces (22 atoms, 375 three-phonon q-points): 6.3 min on 16 vCPUs (AMD EPYC).", "Together these used 7.3 vCPU-hours."]}}